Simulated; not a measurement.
{"formula": "HfReSi", "space_group": "P-62m", "property": "pair of antisites", "of": {"defect": "Hf and Re on each other's sites", "charge": 0}, "method": {"name": "r²SCAN supercell, relaxed in a fixed cell", "program": "dft", "known_error": "It wasn't checked against measurement; in our tests larger cells changed it by up to 0.52 eV, and may change it by more where the two atoms aren't neighbours or leave their sites."}, "notes": ["Two nearby atoms of unlike elements, from among Hf, Re and Si, were exchanged in a supercell of 54 atoms that repeats every 9.7 Å, and all atoms were relaxed in the fixed cell.", "An element's sites are numbered in the order in which the structure lists them.", "The values leave out spin–orbit coupling."], "values": {"energy_to_exchange_two_nearby_atoms_eV": 3.43}, "structure": {"cell": {"a": 6.936, "c": 3.382}, "sites": [["Hf", "3f", 0.4027, 0, 0], ["Re", "3g", 0.7445, 0, 0.5], ["Si", "1a", 0, 0, 0], ["Si", "2d", "1/3", "2/3", 0.5]], "relaxed_in": "r²SCAN", "starting_structure": "a calculated one from the Materials Project"}, "ground_state": {"method": "r²SCAN", "program": "dft", "energy_above_hull_meV_per_atom": 0, "magnetic_order": "none"}, "notes_on_the_results": {"notes": ["The cheapest pair is Hf–Re (2.91 Å), whose exchange takes 3.43 eV.", "The mean distance to the atoms that were nearest to each site goes from 2.85 to 2.81 Å with Re on Hf's site (5 Re, 1 Hf and 5 Si, which end at 2.64 to 3.02 Å) and from 2.54 to 2.61 Å with Hf on Re's site (4 Si).", "A learned potential (PET-OMat) gave DFT its first guesses, and found no other low minimum by pushing the atoms around this pair, leaving aside any in which it goes back. Also relaxed: Hf–Re (2.98 Å), 0.20 eV higher. That comparison is only on the relaxation's coarser k-points. Further pairs were relaxed only with that potential, which puts Re–Si2 (2.62 Å), Re–Si1 (2.45 Å), Hf–Si2 (2.71 Å) and Hf–Si1 (2.79 Å) higher, though it can misrank them."]}, "run_times": {"this_property": ["The learned potential PET-OMat, relaxations of a supercell with an antisite pair (54 atoms, 6 defect positions): 25 s on 16 vCPUs (AMD EPYC).", "r²SCAN relaxation in a fixed cell, 3 runs (54 atoms, 3×3×3 k-mesh): from 47 s to 1.8 min (both of those: 5 steps) on 16 vCPUs (AMD EPYC), summing to 3.8 min.", "r²SCAN single point, 6 runs: from 48 s (9 atoms, 1,050 k-points) to 2.6 min (54 atoms, 175 k-points) on 16 vCPUs (AMD EPYC), summing to 10 min.", "r²SCAN single point (9 atoms, 162 k-points): 11 s on 4 vCPUs (AMD EPYC).", "Together these used 3.9 vCPU-hours.", "Its runs, timed or not, include those on the perfect crystal."]}}